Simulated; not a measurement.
{"formula": "ZrTaC", "space_group": "C2/m", "property": "optical response and colour of a metal", "method": {"name": "r²SCAN", "program": "dft", "known_error": "In our tests on 21 metals, its reflectance near 633 nm missed the measured one by 4 percentage points in the median, but by 19 to 28 in copper, TiN and AuAl₂, and in an earlier test by 38 in VN."}, "notes": ["The spectrum is that of independent particles, without local fields or spin–orbit coupling. The free electrons' damping isn't calculated, but taken as 0.1 eV. The transitions between bands are smeared by 0.1 eV, and their lifetimes, which would smooth peaks and dips, are left out.", "A reflectance is a flat surface's at normal incidence, and the colour is that of its mirror reflection in daylight. They and ε are means over polarisations. The film is free-standing and has that mean ε, and the sunlight is AM1.5G. The sphere is far smaller than the wavelength, and a value for a range is a mean over photon energy. The dip is the lowest clear local minimum from 390 to 750 nm, and its place is only rough.", "The lowest plasmon is taken as the first energy at which ε₁ rises through zero with an ε₂ under 2, or under 5 if that zero is sharp. The strongest peak of energy loss can lie far higher. Over 8 eV ε₁ often grazes zero, so the plasmon can be many eV wide, and another zero could have counted. Its energy hasn't been tested against measurement."], "structure": {"cell": {"a": 11.836, "b": 3.202, "c": 5.602, "beta": 119.68}, "sites": [["Zr", "4i", 0.121, 0, 0.288], ["Ta", "4i", 0.3681, 0, 0.2097], ["C", "4i", 0.2473, 0, 0.7614]], "relaxed_in": "r²SCAN", "starting_structure": "a calculated one from the Alexandria database"}, "values": {"unscreened_plasma_energy_of_free_electrons_eV": 3.4, "least_unscreened_plasma_energy_over_polarisations_eV": 3.03, "polarisation_of_plasmon_and_onset": "in the direction in which the crystal conducts best", "lowest_plasmon_eV": 19.23, "interband_onset_eV": null, "reflectance_percent": {"450 nm": 41, "550 nm": 47, "633 nm": 48, "650 nm": 48}, "permittivity_at_633_nm": {"ε1": 6.2, "ε2": 18}, "dip_in_reflectance": {"wavelength_nm": 420, "reflectance_percent": 39}, "interband_ε2": {"0.5 eV": 44, "0.75 eV": 27, "1 eV": 24, "1.25 eV": 20, "1.5 eV": 20, "2 eV": 18, "3 eV": 12, "5 eV": 10}, "colour_CIELAB": {"L*": 74, "a*": 0, "b*": 7, "C*": 7}, "sunlight_absorbed_by_an_opaque_piece_percent": 50, "daylight_through_a_10_nm_film_percent": 27, "width_of_hyperbolic_range_eV": 0.0, "absorption_of_a_small_sphere_in_water_um2_per_um3": {"400 to 700 nm": 14, "700 to 1350 nm": 5.9}, "mean_interband_ε2_from_800_to_2500_nm": 25}, "ground_state": {"method": "r²SCAN", "program": "dft", "energy_above_hull_meV_per_atom": 69, "magnetic_order": "none"}, "notes_on_the_results": {"notes": ["The free electrons' plasma energy is 3.40 eV (3.7 nearly perpendicular to the bc plane, 3.5 along b and 3.0 at 9° from c). The plasmon is given for light polarised in the direction in which the crystal conducts best. That polarisation's ε₁ first rises through zero at 1.26 eV, but with an ε₂ of 22 that is too damped to count as a plasmon. The lowest zero that is sharp, or has little loss, is the plasmon at 19.23 eV.", "For light polarised in the direction in which the crystal conducts best, the ε₂ of the transitions between bands is already over 1 at 0.3 eV, the lowest energy that is looked at, so no onset is given. A clear window, in which it stays under 1 just above the plasmon, is looked for only where the plasmon lies under 5 eV.", "At 633 nm, depending on the polarisation, the reflectance runs from 45 to 51%, a contrast of 6 points.", "The absorption of a small sphere of it in water has no strong, clear peak between 0.5 and 5 eV, but rises to 44 μm² per μm³ by 5 eV. The sphere's plasmon needs ε₁ near −3.5 and a small ε₂.", "From 5.49 eV to 7.04 eV, ε₁ is negative for one polarisation and positive for another, and that is the widest of several such stretches. But to count as hyperbolic it has to be larger in size than ε₂ in both, and no such range is 0.05 eV wide. Within that stretch it comes nearest at 5.94 eV, where ε is −2.2 + 10i along b and 2.1 + 9.8i nearly perpendicular to the bc plane.", "The remaining notes are on the crystal's structure and ground state.", "Spin–orbit coupling takes the ground state's density of states at the Fermi level from 0.58 to 0.46 per eV per atom."]}, "run_times": {"this_property": ["r²SCAN single point with independent-particle optics (6 atoms, 648 k-points, 49 empty bands): 23 min on 4 vCPUs (AMD EPYC)."]}}